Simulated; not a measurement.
{"formula": "Mg8Au2Ga", "space_group": "C2/m", "property": "relaxed structure and formation energy", "method": {"name": "r²SCAN", "program": "our DFT code", "known_error": "On alloys and other crystals with few anions or none in our tests, it missed measured formation enthalpies by 0.05 eV per atom and volumes by 1.5% on average. Its competing phases and elements may have used one too. Put on one zero, their energies agreed within 0.13 meV per atom in nine of ten, but about one magnetic run in fifty ended in another state."}, "notes": ["A learned potential took the relaxation's first steps, and DFT finished it. No distortion of lower symmetry was looked for, except any that an order of spins or orbitals brings, so the crystal may be unstable against one.", "The values with spin–orbit coupling rest on a further run, with no atom moved. All the others leave it out. In our tests on six compounds, our DFT code and VASP differed by 0.01 eV per atom on average in the coupling's effect on the formation energy.", "The hull is built from a list of measured and predicted phases of these elements, in the same method. Most of those were relaxed by a learned potential and then loosely by DFT, which in a few left the potential's cell as it was.", "In our tests the cohesive energies of 22 transition metals missed by 0.4 eV per atom on average, and a compound carries its elements' errors in proportion.", "The states at the Fermi level are averaged over about 0.1 eV.", "A label such as Mg1 counts that element's sites, in the structure's order.", "The formation energy is relative to hcp Mg, fcc Au and α-Ga.", "Our list of phases has no other structure of this formula, so none was compared."], "values": {"formation_energy_eV_per_atom": -0.327, "energy_above_hull_meV_per_atom": 30, "cohesive_energy_eV_per_atom": 2.45, "band_gap_eV": 0.0, "states_at_fermi_level_per_eV_per_atom": 0.3, "unenhanced_sommerfeld_coefficient_mJ_per_K2_per_mol_of_atoms": 0.71, "density_g_per_cm3": 5.0, "volume_Å3_per_atom": 19.88, "magnetic_order": "none", "formation_energy_with_spin_orbit_eV_per_atom": -0.34, "band_gap_with_spin_orbit_eV": 0.0, "states_at_fermi_level_with_spin_orbit_per_eV_per_atom": 0.3, "dimensions_of_bonding": 3, "is_polar": false, "nearest_neighbours_Å": {"Mg–Au": 2.72, "Mg–Ga": 2.77}, "neighbours": {"Mg1": "2 Au at 2.73 Å, 1 Ga at 2.77 Å and 6 Mg at 2.98 to 3.11 Å", "Mg2": "3 Au (1 at 2.72 and 2 at 2.91 Å), 1 Ga at 2.86 Å and 8 Mg at 3.01 to 3.23 Å [distorted cuboctahedron]", "Mg3": "3 Au (1 at 2.75 and 2 at 3.01 Å) and 8 Mg at 2.99 to 3.36 Å", "Mg4": "2 Au at 2.72 and 3.32 Å, 2 Ga at 2.87 Å and 8 Mg at 2.98 to 3.46 Å", "Au": "10 Mg at 2.72 to 3.32 Å", "Ga": "8 Mg (2 at 2.77, 2 at 2.86 and 4 at 2.87 Å) [distorted cube]"}, "lowest_mixture_of_other_formulas": [{"formula": "Mg3Au", "space_group": "P6_3cm", "share_of_atoms": 0.727, "formation_energy_eV_per_atom": -0.434, "structure_is_from": "the Materials Project"}, {"formula": "Mg2Ga", "space_group": "P-62c", "share_of_atoms": 0.273, "formation_energy_eV_per_atom": -0.154, "structure_is_from": "the Materials Project"}], "energy_above_that_mixture_meV_per_atom": 30}, "structure": {"cell": {"a": 15.653, "b": 4.57, "c": 6.683, "beta": 113.84}, "sites": [["Mg", "4i", 0.1029, 0, 0.4481], ["Mg", "4i", 0.1707, 0, 0.9383], ["Mg", "4i", 0.3088, 0, 0.722], ["Mg", "4i", 0.4772, 0, 0.2326], ["Au", "4i", 0.3232, 0, 0.3259], ["Ga", "2a", 0, 0, 0]], "relaxed_in": "r²SCAN", "before_relaxation": {"source": "a calculated one from the Alexandria database", "space_group": "C2/m", "cell": {"a": 15.927, "b": 4.597, "c": 6.669, "beta": 113.23}, "sites": [["Mg", "4i", 0.1025, 0, 0.4476], ["Mg", "4i", 0.1696, 0, 0.9405], ["Mg", "4i", 0.3071, 0, 0.7203], ["Mg", "4i", 0.4769, 0, 0.2304], ["Au", "4i", 0.3224, 0, 0.3216], ["Ga", "2a", 0, 0, 0]]}}, "notes_on_the_results": {"notes": ["The relaxed crystal is itself among the listed phases, one from Alexandria.", "No moments survive from a start with parallel spins."]}, "run_times": {"relaxation_and_ground_state": ["The learned potential PET-MAD, first guess at the structure, which DFT may not use (11 atoms): 15 s on 4 vCPUs (AMD EPYC).", "Our DFT code, r²SCAN single point, 2 runs (11 atoms): 13 s (144 k-points, light settings) and 19 s (48 k-points, spin-polarised) on 4 vCPUs (AMD EPYC).", "Our DFT code, r²SCAN single point, 2 runs (11 atoms): 11 s (144 k-points, spin-polarised, light settings) and 15 s (432 k-points) on 16 vCPUs (AMD EPYC).", "Our DFT code, r²SCAN relaxation, 2 runs (11 atoms): 16 s (200 k-points, 6 steps) and 22 s (432 k-points, 5 steps) on 16 vCPUs (AMD EPYC).", "Our DFT code, r²SCAN single point with band energies (11 atoms, 192 k-points, bands at 278 k-points): 14 s on 16 vCPUs (AMD EPYC).", "Our DFT code, r²SCAN single point with density of states (11 atoms, 135 k-points, 1,080-point k-mesh for the density of states): 13 s on 16 vCPUs (AMD EPYC).", "Our DFT code, r²SCAN+SOC single point with density of states (11 atoms, 135 k-points, 1,080-point k-mesh for the density of states): 57 s on 16 vCPUs (AMD EPYC).", "Together these used 43 vCPU-minutes."]}}